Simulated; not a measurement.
{"formula": "C4H18Cl4MnN8O4", "space_group": "P2_1/c", "property": "effective masses", "method": {"name": "r²SCAN+rVV10 without spin–orbit coupling or phonons, as the bare bands' conductivity masses, averaged over each edge's carriers at 300 K", "program": "The DFT code and BoltzTraP2 26.3.1"}, "notes": ["A carrier's mass is the harmonic mean over directions.", "The distance to the next band is the least at one k-point, among the states within 0.1 eV of the edge.", "A density-of-states mass is that of one band with both spins which would hold as many carriers.", "The moments are held in their order, which a real crystal may have lost at 300 K. Another order, even of nearly the same energy, can halve or double a heavy mass.", "Values are capped at 50 mₑ. A heavier mass is only rough, and the interpolation's noise can make it far too light.", "Coordinates of k are in the reciprocal axes of the conventional cell.", "The remaining notes are on the crystal's structure and ground state.", "Without a U, the gap in r²SCAN+rVV10 of a compound with moments on an open d shell can be several times too narrow.", "r²SCAN+rVV10 can choose the wrong magnetic order, or give one to a crystal that really has none."], "caution": "Some of these results are doubtful; see the notes after them.", "values": {"electron_mass_mₑ": 5.5, "electron_masses_by_direction_mₑ": {"along b": 3.3, "at 24° from [101]": 5.0, "at 11° from [10−1]": 24}, "electron_density_of_states_mass_mₑ": 6.3, "effective_density_of_conduction_states_at_300_K_per_cm3": 4e+20, "conduction_bottom_at": "Γ", "distance_to_the_next_conduction_band_of_its_spin_eV": 0.0, "distance_to_the_conduction_bottom_of_the_other_spin_eV": 0.02, "hole_mass_mₑ": 27, "hole_masses_by_direction_mₑ": {"along a": 10, "normal to the ab plane": "over 50", "along b": "over 50"}, "hole_density_of_states_mass_mₑ": 8.7, "effective_density_of_valence_states_at_300_K_per_cm3": 6.4e+20, "valence_top_at": "zone-boundary point k = (0.5, 0, 0)", "distance_to_the_next_valence_band_of_its_spin_eV": 0.0, "distance_to_the_valence_top_of_the_other_spin_eV": 1.73}, "structure": {"cell": {"a": 6.278, "b": 11.346, "c": 11.72, "beta": 108.38}, "sites": [["Mn", "2a", 0, 0, 0], ["C", "4e", 0.2213, 0.124, 0.6468], ["C", "4e", 0.2436, 0.5898, 0.1234], ["O", "4e", 0.2113, 0.1384, 0.9652], ["O", "4e", 0.254, 0.1478, 0.55], ["N", "4e", 0.2, 0.2036, 0.7256], ["N", "4e", 0.2011, 0.0079, 0.6797], ["N", "4e", 0.2307, 0.6926, 0.1744], ["N", "4e", 0.2914, 0.5826, 0.0219], ["H", "4e", 0.1365, 0.5061, 0.2482], ["H", "4e", 0.1848, 0.1794, 0.8065], ["H", "4e", 0.2161, 0.2192, 0.9995], ["H", "4e", 0.209, 0.2091, 0.2081], ["H", "4e", 0.2266, 0.6946, 0.2604], ["H", "4e", 0.2612, 0.7317, 0.6363], ["H", "4e", 0.2885, 0.5026, 0.9831], ["H", "4e", 0.3214, 0.6575, 0.9825], ["H", "4e", 0.3695, 0.1146, 0.9925], ["Cl", "4e", 0.2238, 0.5016, 0.7193], ["Cl", "4e", 0.275, 0.6402, 0.4524]], "relaxed_in": "r²SCAN+rVV10", "starting_structure": "a measured one from the Crystallography Open Database"}, "ground_state": {"method": "r²SCAN+rVV10", "program": "dft", "energy_above_hull_meV_per_atom": 44, "magnetic_order": "ferromagnetic", "kind_of_order_is_decided_in_this_method": false}, "notes_on_the_results": {"notes": ["Holes, whose edge lies at the zone-boundary point k = (0.5, 0, 0): 10.2 mₑ along a, 130 normal to the ab plane and 290 along b, with a harmonic mean of 27.4. Their density-of-states mass, that of one band with both spins which would hold as many carriers as all their valleys do, is 8.70 mₑ. At the edge's own wavevector, the next band of its spin lies 0.02 eV lower. Among the states within 0.1 eV of the edge, that vertical distance falls to zero. The other spin's edge lies about 1.73 eV lower.", "The remaining notes are on the crystal's structure and ground state.", "The magnetic order is undecided, since the lowest states are too close to rank with confidence.", "The gap depends on the order: in r²SCAN+rVV10 and on the same k-points, another state, with opposed spins and no net moment, has a gap that is 0.05 eV wider."], "on_the_method": {"known_error": "We have no test on magnets or on crystals of molecules or on bands as narrow as its electrons' and holes', whose masses depend strongly on the functional, and whose real carriers often hop as small polarons."}}, "run_times": {"this_property": ["r²SCAN+rVV10 single point with band energies, 7 runs (78 atoms, 48 k-points, spin-polarised): from 46 s (bands at 1 k-point) to 13 min (bands at 320 k-points) on 16 vCPUs (Intel Xeon), summing to 30 min.", "BoltzTraP2, band interpolation and Boltzmann transport (78 atoms, 16 bands, 495 irreducible k-points): 10 s on 4 vCPUs (AMD EPYC).", "Together these used 8.0 vCPU-hours."]}}